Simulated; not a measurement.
{"formula": "WMoSe4", "space_group": "Cmm2", "property": "large polarons", "method": {"name": "r²SCAN+rVV10, by Fröhlich's model and Feynman's solution of it, from the band masses, the Born charges and the vibrations at Γ, with the response to a field in r²SCAN", "program": "dft", "known_error": "In our tests on six simple semiconductors and halides, the electrons' coupling lay within 20% of the value that follows from measurements in five (listed by Devreese, arXiv:cond-mat/0004497) and was half of it in CuCl (whose measured phonon we took from memory), and holes, edges of d or f bands and compounds of Pb, Bi or Po weren't tested."}, "notes": ["Spin–orbit coupling is left out. Where the edge is made of the p, d or f levels of W or Se, it can change a mass severalfold, and the other values change with the mass.", "Masses are in electron masses, at the polar phonons' energy from each band edge, and α is the Fröhlich coupling. The model leaves out short-range forces, which can trap a carrier whatever its α.", "Here k is in the reciprocal vectors of the cell that is given."], "caution": "Some of these results are doubtful; see the notes after them.", "structure": {"cell": {"a": 3.311, "b": 13.329, "c": 5.713}, "sites": [["W", "2a", 0, 0, 0], ["Mo", "2b", 0, 0.5, 0.4978], ["Se", "4e", 0, 0.1247, 0.3323], ["Se", "4e", 0, 0.3756, 0.8327]], "relaxed_in": "r²SCAN+rVV10", "starting_structure": "a calculated one from the Open Quantum Materials Database"}, "values": {"electron_frohlich_coupling": 0.025, "electron_polaron_binding_meV": 0.87, "electron_polaron_mass_m_e": 0.74, "hole_frohlich_coupling": 0.029, "hole_polaron_binding_meV": 0.99, "hole_polaron_mass_m_e": 0.97, "mean_longitudinal_polar_phonon_meV": 34}, "ground_state": {"method": "r²SCAN+rVV10", "program": "dft", "energy_above_hull_meV_per_atom": 6, "magnetic_order": "none"}, "notes_on_the_results": {"notes": ["ε∞ is 12.00 and ε₀ is 12.2, and 1/ε∞ − 1/ε₀, as a mean over directions, is 0.00146. The longitudinal polar modes that screen most lie between 30 and 42 meV.", "Electrons, at a point near k = (0.2, 0, 0.5): the conductivity mass is 0.74, and α uses ⟨√m⟩² = 0.75. Summed over the polar modes, α is 0.03, and with a mean phonon of 34 meV the length √(ħ/2mω) is 12.1 Å. The polaron is bound by 0.87 meV, and its mass is 0.74. Another valley at a point near k = (0.36, 0, 0), 0.06 eV further from the gap, is left out.", "Holes, at the zone-boundary point k = (0, 1, 0): the conductivity mass is 0.96, and α uses ⟨√m⟩² = 0.96. Summed over the polar modes, α is 0.03, and with a mean phonon of 34 meV the length √(ħ/2mω) is 10.7 Å. The polaron is bound by 0.99 meV, and its mass is 0.97.", "In this method a strain lowers the structure's energy, so it is mechanically unstable, and these values are for it undistorted.", "With so narrow a calculated gap, ε∞ and a light band's mass can be far off, and the polarons' values with them.", "The remaining notes are on the crystal's structure and ground state.", "Another structure of this formula, one from the Materials Project in space group P-6m2, lies 5 meV per atom below the crystal.", "At its size, the gap in r²SCAN+rVV10 is typically 20 to 40% too narrow, by our tests, and can be under half the real one."]}, "run_times": {"this_property": ["r²SCAN+rVV10 finite-difference Γ-point phonons with their ground state (6 atoms, 144 k-points): 41 s on 16 vCPUs (AMD EPYC).", "r²SCAN DFPT permittivity and Born charges with their ground state (6 atoms, 144 k-points, 144-point k-mesh for the density and further k-points of its own for the field's response): 24 s on 16 vCPUs (AMD EPYC).", "r²SCAN+rVV10 single point with band energies, 5 runs (6 atoms, 80 k-points): from 7 s (bands at 10 k-points) to 13 s (bands at 98 k-points) on 4 vCPUs (AMD EPYC), summing to 45 s.", "Together these used 20 vCPU-minutes."]}}